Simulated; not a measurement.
{"formula": "La6FeCu2", "space_group": "P2_1/c", "property": "orbital make-up of the electronic states", "method": {"name": "r²SCAN, with Löwdin's projections of the states", "program": "our DFT code", "known_error": "In our tests on 61 crystals, our DFT code and VASP agreed within 0.05 eV on a centre and 1 point on a share nine times in ten, but another choice of orbitals often changes a share by 10 to 60% of itself, and typically moves a centre by 0.1 eV, or by 0.3 for an early metal's d and 0.7 for a metal's p."}, "notes": ["Our DFT code projects the states on free atoms' orbitals, made orthogonal by Löwdin's method, and our own script averages over energy, so counts and shares are approximate.", "A shell's centre is the mean energy of the middle 80% of its filled states, over all its element's atoms, and its marks are the means around their 10% and 90% points. Its count includes its share of the bonds, so a formally empty shell has one too.", "Energies are from the Fermi level, and states are counted down to −12 eV, or −17 for La 5d. A shell may have gaps between its marks, so its centre is a mean and needn't be a level. Weight in a distant band can pull a mark far out, and the centre too.", "Densities of states are of both spins, and are converged to about 5%, except beside narrow peaks and in dips. Those at the Fermi level are averaged over about 0.1 eV, so beside a steep edge they take in its tail.", "The rest of the states lies in shells that aren't named, such as most elements' outer s, or in no orbital, as between the atoms. Most metals' empty p shells aren't projected on, so their neighbours' counts and shares take in part of that weight.", "The d shell of La is wide enough to take in part of the neighbours' states, so its weight in the filled states and at the Fermi level can be too high.", "The f shell of La is empty in the free atom, so its count is mixed in from other states, and its weight in the filled states and at the Fermi level depends much on the projection.", "The remaining notes are on the crystal's structure and ground state.", "r²SCAN puts the magnetic metals Cr, Fe and Co too low in energy beside many of their compounds, so one that has been made can seem unstable, most of all where that element is among its competing phases."], "structure": {"cell": {"a": 6.933, "b": 7.366, "c": 12.309, "beta": 121.21}, "sites": [["La", "4e", 0.1151, 0.0405, 0.2524], ["La", "4e", 0.2483, 0.7024, 0.0713], ["La", "4e", 0.3608, 0.1935, 0.0613], ["Fe", "2a", 0, 0, 0], ["Cu", "4e", 0.313, 0.0884, 0.7644]], "relaxed_in": "r²SCAN", "starting_structure": "a calculated one from the Alexandria database"}, "values": {"filled_shells": {"La 5d": {"electrons_per_atom": 2.3, "centre_eV": -1.35, "lower_mark_eV": -3.2, "upper_mark_eV": -0.2}, "La 4f": {"electrons_per_atom": 0.2, "centre_eV": -1.18, "lower_mark_eV": -2.9, "upper_mark_eV": -0.1}, "Fe 3d": {"electrons_per_atom": 7.0, "centre_eV": -1.56, "lower_mark_eV": -2.0, "upper_mark_eV": -0.9}, "Cu 3d": {"electrons_per_atom": 9.7, "centre_eV": -3.24, "lower_mark_eV": -3.4, "upper_mark_eV": -3.1}}, "states_at_the_fermi_level_per_eV_per_atom": 1.03, "mean_states_per_eV_per_atom_in_ranges_from_the_fermi_level": {"−1.5 to 0 eV": 1.04, "−0.3 to 0 eV": 1.09, "0 to 0.3 eV": 1.0, "0 to 1.5 eV": 1.4}, "shares_at_the_fermi_level_percent": {"La 5d": 69, "La 4f": 7, "Fe 3d": 7, "Cu 3d": 1, "the rest": 15}, "states_at_the_fermi_level_per_eV_per_atom_of_its_element": {"La 5d": 1.07, "La 4f": 0.11, "Fe 3d": 0.65, "Cu 3d": 0.063}}, "ground_state": {"method": "r²SCAN", "program": "our DFT code", "energy_above_hull_meV_per_atom": 127, "magnetic_order": "none", "kind_of_order_is_decided_in_this_method": false}, "notes_on_the_results": {"notes": ["Within 1.5 eV of the Fermi level the density of states, per eV and atom and averaged over about 0.1 eV, is highest (1.65) at +0.70 eV. Within 1.5 eV of the Fermi level it is lowest (0.71) at −0.90 eV."]}, "run_times": {"this_property": ["Our DFT code, r²SCAN single point with density of states (18 atoms, 100 k-points, 630-point k-mesh for the density of states): 2.9 min on 16 vCPUs (Intel Xeon)."]}}